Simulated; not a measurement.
{"formula": "Li4Zn(NH2)6", "space_group": "C222_1", "property": "effective masses", "method": {"name": "r²SCAN without spin–orbit coupling or phonons, as the bare bands' conductivity masses, averaged over each edge's carriers at 300 K", "program": "The DFT code and BoltzTraP2 26.3.1", "known_error": "In our tests against HSE06 with spin–orbit coupling, r²SCAN's mean masses were 8% off for the electrons of 12 semiconductors and 13% off for the holes of nine, which were mostly too light."}, "notes": ["A carrier's mass is the harmonic mean over directions.", "The distance to the next band is the least at one k-point, among the states within 0.1 eV of the edge.", "The remaining notes are on the crystal's structure and ground state.", "The gap in r²SCAN is typically 20 to 30% too narrow, by our tests."], "structure": {"cell": {"a": 4.896, "b": 15.46, "c": 9.91}, "sites": [["Li", "4a", 0.0034, 0, 0], ["Li", "4b", 0, 0.3418, 0.25], ["Li", "4b", 0, 0.8409, 0.25], ["Li", "4b", 0, 0.9978, 0.25], ["Zn", "4b", 0, 0.1699, 0.25], ["N", "8c", 0.2028, 0.0867, 0.3738], ["N", "8c", 0.2387, 0.0812, 0.8683], ["N", "8c", 0.2492, 0.2529, 0.148], ["H", "8c", 0.0745, 0.2814, 0.6365], ["H", "8c", 0.0862, 0.4533, 0.3835], ["H", "8c", 0.0981, 0.4205, 0.8466], ["H", "8c", 0.1783, 0.2584, 0.0518], ["H", "8c", 0.2181, 0.1185, 0.4636], ["H", "8c", 0.2323, 0.1198, 0.9519]], "relaxed_in": "r²SCAN", "starting_structure": "a calculated one from the Materials Project"}, "values": {"electron_mass_mₑ": 0.52, "electron_masses_by_direction_mₑ": {"along b": 0.48, "along c": 0.54, "along a": 0.55}, "electron_density_of_states_mass_mₑ": 0.51, "effective_density_of_conduction_states_at_300_K_per_cm3": 9.2e+18, "conduction_bottom_at": "Γ", "distance_to_the_next_conduction_band_eV": 1.18, "hole_mass_mₑ": 2.8, "hole_masses_by_direction_mₑ": {"along b": 1.3, "along c": 5.2, "along a": 8.9}, "hole_density_of_states_mass_mₑ": 3.2, "effective_density_of_valence_states_at_300_K_per_cm3": 1.5e+20, "valence_top_at": "Γ", "distance_to_the_next_valence_band_eV": 0.0}, "ground_state": {"method": "r²SCAN", "program": "dft", "energy_above_hull_meV_per_atom": 0, "magnetic_order": "none"}, "run_times": {"this_property": ["r²SCAN single point with band energies, 6 runs (46 atoms, 45 k-points): from 10 s (bands at 4 k-points) to 63 s (bands at 320 k-points) on 16 vCPUs (AMD EPYC), summing to 3.1 min.", "BoltzTraP2, band interpolation and Boltzmann transport (46 atoms, 5 bands, 333 irreducible k-points): 8 s on 4 vCPUs (AMD EPYC).", "Together these used 50 vCPU-minutes."]}}